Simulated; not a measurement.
{"formula": "AgSbO3", "space_group": "R-3", "property": "infrared spectrum", "method": {"name": "r²SCAN, from the harmonic vibrations at Γ and the Born charges", "program": "dft", "known_error": "In our tests of r²SCAN on 200 measured infrared and Raman lines of 41 crystals, half of the frequencies were within 1.6% and nine in ten within 7%, soft ones worst, but no intensity was compared with a measurement."}, "notes": ["By symmetry, the optical modes are 5Ag + 5Eg, seen in Raman spectra alone; and 4Au + 4Eu, seen in infrared spectra alone.", "Only a few kinds of bond are examined in naming a mode's motion, so it may also stretch others.", "The lines are at their harmonic, transverse frequencies. Stability away from Γ wasn't calculated. Intensities are areas, averaged over directions and for a mole of the formula as it's written. A relative one has the largest as 100, and is null where symmetry forbids the line. Brackets give the direction of the field that is absorbed. Only the main shares of the kinetic energy are given.", "The values leave out spin–orbit coupling.", "The remaining notes are on the crystal's structure and ground state.", "A real form can lie above another if it is made at high pressure or temperature. DFT can also misrank two forms, as r²SCAN puts rutile above anatase, and hcp Co above bcc.", "r²SCAN puts Cu's and Ag's filled d levels too high, so such a compound's gap is typically 0.8 to 1.5 eV too narrow, and can close."], "caution": "Some of these results are doubtful; see the notes after them.", "structure": {"cell": {"a": 5.341, "c": 16.773}, "sites": [["Ag", "6c", 0, 0, 0.1392], ["Sb", "6c", 0, 0, 0.3371], ["O", "18f", 0.0068, 0.3883, 0.9333]], "relaxed_in": "r²SCAN", "starting_structure": "a calculated one from the Materials Project"}, "values": {"infrared_active_lines": 8, "strongest_line_cm-1": 536, "its_intensity_km_per_mol": 816, "total_intensity_km_per_mol": 2779, "highest_polar_longitudinal_frequency_cm-1": 652, "lines": [{"frequency_cm-1": 73, "symmetry": "Eg", "relative_intensity": null, "raman_active": true, "kinetic_energy": "Ag 99%"}, {"frequency_cm-1": 82, "symmetry": "Ag", "relative_intensity": null, "raman_active": true, "kinetic_energy": "Ag 97%"}, {"frequency_cm-1": 87, "symmetry": "Eu (⊥ c)", "relative_intensity": 5, "raman_active": false, "kinetic_energy": "Ag 61%, Sb 29%"}, {"frequency_cm-1": 109, "symmetry": "Au (∥ c)", "relative_intensity": 8, "raman_active": false, "kinetic_energy": "Ag 58%, O 22%, Sb 21%"}, {"frequency_cm-1": 152, "symmetry": "Ag", "relative_intensity": null, "raman_active": true, "kinetic_energy": "Sb 92%"}, {"frequency_cm-1": 204, "symmetry": "Eg", "relative_intensity": null, "raman_active": true, "kinetic_energy": "O 97%"}, {"frequency_cm-1": 281, "symmetry": "Ag", "relative_intensity": null, "raman_active": true, "kinetic_energy": "O 99%"}, {"frequency_cm-1": 283, "symmetry": "Au (∥ c)", "relative_intensity": 1, "raman_active": false, "kinetic_energy": "O 87%"}, {"frequency_cm-1": 297, "symmetry": "Eu (⊥ c)", "relative_intensity": 60, "raman_active": false, "kinetic_energy": "O 89%"}, {"frequency_cm-1": 303, "symmetry": "Eg", "relative_intensity": null, "raman_active": true, "kinetic_energy": "Sb 93%"}, {"frequency_cm-1": 484, "symmetry": "Eu (⊥ c)", "relative_intensity": 94, "raman_active": false, "kinetic_energy": "O 91%", "motion": "stretches Sb–O"}, {"frequency_cm-1": 484, "symmetry": "Eg", "relative_intensity": null, "raman_active": true, "kinetic_energy": "O 100%", "motion": "stretches Sb–O"}, {"frequency_cm-1": 536, "symmetry": "Eu (⊥ c)", "relative_intensity": 100, "raman_active": false, "kinetic_energy": "O 94%", "motion": "stretches Sb–O"}, {"frequency_cm-1": 553, "symmetry": "Au (∥ c)", "relative_intensity": 72, "raman_active": false, "kinetic_energy": "O 74%, Sb 26%", "motion": "stretches Sb–O"}, {"frequency_cm-1": 596, "symmetry": "Ag", "relative_intensity": null, "raman_active": true, "kinetic_energy": "O 95%", "motion": "stretches Sb–O"}, {"frequency_cm-1": 633, "symmetry": "Ag", "relative_intensity": null, "raman_active": true, "kinetic_energy": "O 100%", "motion": "stretches Sb–O"}, {"frequency_cm-1": 637, "symmetry": "Eg", "relative_intensity": null, "raman_active": true, "kinetic_energy": "O 96%", "motion": "stretches Sb–O"}, {"frequency_cm-1": 647, "symmetry": "Au (∥ c)", "relative_intensity": 0, "raman_active": false, "kinetic_energy": "O 100%", "motion": "stretches Sb–O"}]}, "ground_state": {"method": "r²SCAN", "program": "dft", "energy_above_hull_meV_per_atom": 19, "magnetic_order": "none"}, "notes_on_the_results": {"notes": ["The second strongest line, at 484 cm⁻¹, is 94% as strong as the strongest, so a small error could make them change places.", "The Born charges, as means over directions and each element's atoms, are 1.44 for Ag, 4.41 for Sb and −1.95 for O. A line's dipole needn't follow from the mean Born charges, since their principal values run from 3.41 to 4.91 for Sb and from −2.60 to −1.28 for O.", "The remaining notes are on the crystal's structure and ground state.", "The crystal lies 19 meV per atom above another structure of this formula, a measured one (COD 4336321) in space group Fd-3m."]}, "run_times": {"this_property": ["r²SCAN DFPT Γ-point phonons, permittivity and Born charges with their ground state (10 atoms, 320 k-points, further k-points of its own for the field's response): 5.0 min on 4 vCPUs (Intel Xeon 6975P-C)."]}}